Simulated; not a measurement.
{"formula": "Li4Mn3Fe3Te2O16", "space_group": "Cm", "property": "Bader charges", "method": {"name": "r²SCAN+U (U = 1.7 eV on Mn and 2.5 eV on Fe), with Bader's analysis of the density", "program": "our DFT code", "known_error": "In our tests on over 100 crystals, our DFT code's and VASP's mean charges of an element differed by 0.01 e in the median, and by about 0.3 e at most, in perchlorates, where our DFT code's match a calculation with all the electrons."}, "notes": ["Sites are numbered by element in the order of the structure's list, and are given only where an element's atoms differ by 0.05 e or more.", "A Bader charge is not an oxidation state: in a salt it's usually smaller, and in an alloy it also counts how the atoms share the space.", "Our own script averages the atoms' charges, and gives any maximum of the density on a bond between two like atoms of a non-metal or metalloid to those atoms.", "The values leave out spin–orbit coupling.", "The remaining notes are on the crystal's structure and ground state.", "In our tests on oxides, the gap in r²SCAN with a U missed measured ones by 0.5 eV on average, and was about as often too wide as too narrow.", "r²SCAN+U can choose the wrong magnetic order, or give one to a crystal that really has none."], "caution": "The crystal's structure or ground state is in some doubt; see the notes after the results.", "values": {"mean_charges_e": {"Li": 0.9, "Mn": 1.76, "Fe": 1.75, "Te": 3.35, "O": -1.3}, "charges_of_unlike_sites_e": {"Mn1": 1.6, "Mn2": 1.83, "Fe1": 1.47, "Fe2": 1.89, "O1": -1.28, "O2": -1.3, "O3": -1.24, "O4": -1.32, "O5": -1.29, "O6": -1.31, "O7": -1.31, "O8": -1.33, "O9": -1.29, "O10": -1.32, "O11": -1.28, "O12": -1.32}, "mean_basin_volumes_Å3": {"Li": 3.2, "Mn": 8.3, "Fe": 8.4, "Te": 8.9, "O": 13.7}}, "structure": {"cell": {"a": 10.279, "b": 5.973, "c": 9.753, "beta": 89.33}, "sites": [["Li", "2a", 0, 0, 0], ["Li", "2a", 0.0005, 0, 0.5001], ["Li", "2a", 0.3291, 0, 0.4313], ["Li", "2a", 0.6743, 0, 0.9297], ["Mn", "2a", 0.8325, 0, 0.23], ["Mn", "4b", 0.4144, 0.2451, 0.7276], ["Fe", "2a", 0.1693, 0, 0.7359], ["Fe", "4b", 0.089, 0.255, 0.2288], ["Te", "2a", 0.3446, 0, 1.0002], ["Te", "2a", 0.6583, 0, 0.5017], ["O", "2a", -0.011, 0, 0.8114], ["O", "2a", 0.1798, 0, 0.1076], ["O", "2a", 0.3406, 0, 0.6349], ["O", "2a", 0.4909, 0, 0.8726], ["O", "2a", 0.516, 0, 0.3659], ["O", "2a", 0.6658, 0, 0.1273], ["O", "2a", 0.8155, 0, 0.607], ["O", "2a", 1.0069, 0, 0.3138], ["O", "4b", 0.0737, 0.2595, 0.6037], ["O", "4b", 0.2325, 0.2756, 0.378], ["O", "4b", 0.2697, 0.2224, 0.8736], ["O", "4b", 0.4217, 0.2382, 0.1069]], "relaxed_in": "r²SCAN+U (U = 1.7 eV on Mn and 2.5 eV on Fe)", "starting_structure": "a calculated one from the Materials Project"}, "ground_state": {"method": "r²SCAN+U", "program": "our DFT code", "energy_above_hull_meV_per_atom": 33, "magnetic_order": "ferrimagnetic", "kind_of_order_is_decided_in_this_method": false}, "notes_on_the_results": {"notes": ["The remaining notes are on the crystal's structure and ground state.", "The magnetic order is undecided, since the lowest states are too close to rank with confidence."]}, "run_times": {"this_property": ["Our DFT code, r²SCAN+U single point with Bader charges (28 atoms, 128 k-points, spin-polarised): 3.0 min on 16 vCPUs (Intel Xeon)."]}}